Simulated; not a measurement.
{"series": "Core levels of the products of the adsorption of compounds of Mo on bare wurtzite ZnO(10-10)", "what_changes": "the ligands", "about": "These values are gathered from the members' own records, and the series may have further members that aren't given here. A pair of members is compared in the methods that have both. The methods disagree on it if two put it in opposite orders, each by more than any stated margin, and it's otherwise too close to tell if one is within that margin. Signs are counted likewise. A percentage is null where the mean size is within the margin. Agreement between methods doesn't show that they're right.", "quantities": [{"quantity": "shift from the substrate's own line, of a surface atom that the species has changed, in eV", "methods_and_checks": ["Plane-wave PAW DFT in VASP 6.6.1, as the difference of total energies with and without a core hole, corrected on a surface for the hole's periodic images. Each functional takes the same structure, which r²SCAN+rVV10 in our DFT code relaxed, mostly from a learned potential's proposal. Each element's binding energies are tied to one measured line, so the functionals' agreement on their size shows little, and it's their changes between members that test them. The runs have a frozen core, and on our test molecules r²SCAN's 2p shifts of Al, Si, P and S were on average 6 to 7% larger than all-electron PySCF's, by up to 0.6 eV, and some metals' were off by as large a share or more. A small shift whose initial- and final-state parts nearly cancel can be off by a larger one. A member with unlike atoms of an element gives the sort that its note names. Unless the quantity names an element, that atom can be of another element from one member to the next, as the one that binds comes first. Outside metals each face has its own zero, its vacuum level, so a change of binding energy between faces includes that of their potentials, and spectra wouldn't show it as it stands. Members can differ in their site and coverage, and their own records have the known errors."], "members": [{"member": "MoO2Cl2", "note": "2p3/2 of surface Zn bonded to 3 O, and to O of the species; its sort is unchecked against measurements", "r²SCAN": 0.4, "HSE06": 0.42, "PBEsol": 0.4}, {"member": "MoF6", "note": "2p3/2 of surface Zn bonded to 2 O, and to 2 F of the species; its sort is unchecked against measurements", "r²SCAN": 0.94, "HSE06": 1.01, "PBEsol": 0.87}], "agreement": {"margin": 0.1, "all methods": {"on_each_member's_sign": {"agree": 2, "disagree": 0}, "on_each_pair's_order": {"agree": 1, "disagree": 0}}, "HSE06 against r²SCAN": {"on_each_member's_sign": {"agree": 2, "disagree": 0}, "on_each_pair's_order": {"agree": 1, "disagree": 0}, "mean_difference": 0.045, "mean_absolute_difference_as_percent_of_the_mean_size": 6.7, "mean_absolute_difference_in_changes_between_members_as_percent_of_their_mean_size": 9.3}, "PBEsol against r²SCAN": {"on_each_member's_sign": {"agree": 2, "disagree": 0}, "on_each_pair's_order": {"agree": 1, "disagree": 0}, "mean_difference": -0.035, "mean_absolute_difference_as_percent_of_the_mean_size": 5.2, "mean_absolute_difference_in_changes_between_members_as_percent_of_their_mean_size": 13.0}}}]}